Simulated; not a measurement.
{"formula": "CoBrF2", "space_group": "C2/m", "property": "magnetic ground state among collinear orders", "method": {"name": "r²SCAN+U+rVV10 (U = 2.3 eV on Co)", "program": "dft", "known_error": "On oxides and halides with a U in our tests, it told rightly whether a magnet has a net moment or is an antiferromagnet in 158 of 184, missed measured ordered moments by 0.3 μB on average, and gave an order to 10 of 11 that really have none. Its competing phases and elements may have used any of our builds. Put on one zero, their energies agreed within 0.13 meV per atom in nine of ten, but about one magnetic run in fifty ended in another state."}, "notes": ["The moments are spins alone, and a site's is that within a sphere whose radius is about 0.4 of its atom's shortest bond.", "The polarisation is averaged over about 0.1 eV.", "Moments that are too large can reverse the polarisation's sign, as they do in iron.", "With a U, an order of the d orbitals can distort a crystal far more than it really does."], "caution": "Some of these results are doubtful; see the notes after them.", "structure": {"cell": {"a": 5.567, "b": 2.992, "c": 7.806, "beta": 91.03}, "sites": [["Co", "2a", 0, 0, 0], ["Br", "2c", 0, 0, 0.5], ["F", "4i", 0.3257, 0, 0.8756]], "relaxed_in": "r²SCAN+U+rVV10 (U = 2.3 eV on Co)", "starting_structure": "a calculated one from the Alexandria database"}, "values": {"magnetic_order": "ferromagnetic", "kind_of_order_is_decided_in_this_method": false, "net_moment_μB_per_formula_unit": 3.0, "magnetisation_T": 0.54, "site_moments_μB": {"Co": 2.63, "F": 0.09}, "spin_polarisation_at_fermi_level_percent": 0, "list_of_orders_from_another_structure_or_filling": [{"order": "parallel spins", "energy_meV_per_magnetic_atom": 0}, {"order": "spins opposed in none of the Co–Co pairs at 3.09 Å, none at 5.36 Å and all at 8.88 Å", "energy_meV_per_magnetic_atom": 0.0}, {"order": "spins opposed in 1/3 of the Co–Co pairs at 3.09 Å, 2/3 at 5.36 Å and 1/6 at 8.88 Å", "energy_meV_per_magnetic_atom": 2.4}, {"order": "spins opposed in 2/3 of the Co–Co pairs at 3.09 Å, 1/3 at 5.36 Å and 1/3 at 8.88 Å", "energy_meV_per_magnetic_atom": 5.0}]}, "ground_state": {"method": "r²SCAN+U+rVV10", "program": "dft", "energy_above_hull_meV_per_atom": 191}, "notes_on_the_results": {"notes": ["By their coarse meshes of k-points, the list's energies can be several meV off.", "The runs in the list of orders had another structure, spin state or filling of the orbitals than the ground state, so their energies don't measure the coupling of its spins.", "The crystal's relaxation began in space group R-3m with 4 atoms in the primitive cell, and didn't keep that symmetry.", "The magnetic order is undecided, since the lowest states are too close to rank with confidence. One of them has opposed spins and no net moment, and the values are for another.", "This is the lowest state found from ten collinear starts. The list's distances and energies, per Co, are from rougher runs with fewer k-points, on the structure to which parallel spins first relaxed. One opposed order ends in a cell of another shape, which differs from this one by a strain of up to 22%, and lies 104 meV per Co above this state. That isn't a coupling of the spins. The list leaves out further states, from +5.3 up.", "Parallel spins gain 104 meV per Co by a distortion that changes the crystal's symmetry, to which an opposed order led.", "The electrons with a U may settle in several states, and this is the lowest that a search found in this cell. The orbitals with a U have less symmetry than the starting structure, and the atoms were free to follow.", "The crystal comes out as a metal with its U, which suits insulators: a U favours moments, and an order of charges or orbitals that would open a gap can be missed."]}}